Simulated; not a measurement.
{"material": "amorphous Si₂Tm₂O₇ on 4H-SiC", "family": "amorphous insulators on GaN and silicon carbide", "design": {"channel": "4H-SiC", "host": "Si", "guest": "Tm", "share": 0.5, "nitrogen": 0}, "what": "one periodic stack of amorphous Si₂Tm₂O₇ and 4H-SiC(0001), with two interfaces", "formula": "Tm18C120H24O75Si138", "method": "Quenched from the melt with the learned potential PET-MAD, and partly relaxed in r²SCAN (our DFT code) with the channel's inner planes held. The barriers use this stack's line-up, HSE06 edges for the channel, and dielectric-dependent PBE0 edges for the vibrating glass. The channel is two mirrored halves, whose backs are capped with hydrogen and face each other across a gap.", "check_against_measurements": {"summary": "Barriers for holes were compared with 18 photoemission values from three groups, mostly of simple oxides on GaN. A change of insulator within one group's values was 0.63 eV off, against 1.03 eV for predicting no change, but among the metal oxides alone it was hardly better than predicting no change. Barriers for electrons failed the same check (1.6 eV off, no better than no change), and oxynitrides, the interface's own dipole and the other properties are unchecked.", "properties": {"barrier for holes": {"bar": "missed, with an error in a change of 0.63 eV, where 0.5 was allowed and predicting no change gives 1.03", "least_change_taken_as_resolved": "0.65 eV"}}, "failed": {"barrier for electrons": "an error in a change of 1.63 eV, against a bar of 0.50 and 1.60 for predicting no change"}}, "known_limit": "Against 12 measured cases on GaN and SiC, ten of this method's conduction edges were within about 0.8 eV, as often high as low. MgO's was about 3 eV too low, and that of an oxide of Al and Ti 1.5 eV too high. So a change in the barrier for electrons between insulators was no better than predicting none. Where our DFT code holds a lanthanide's 4f shell in the core, it uses pslibrary's PAW files with an added f projector. That projector was set by agreement with VASP, so a repeat in VASP isn't wholly independent.", "caveats": ["The learned potential treated Tm as Lu. DFT has Tm with its 4f shell in the core, so the edges leave out any 4f levels.", "By our own rule, a cell is partly crystallised if its cations' strongest Bragg peak is over half a perfect crystal's. Glassy ones have 0.15 to 0.4 of it, and some lie between.", "The hybrid's gaps of these glasses can miss those of real films by about 2 eV either way. Silica's is 9.9 eV against a measured 8.9 (Afanas'ev and Stesmans, 2000), and MgO's barriers on GaN are 2.3 eV for holes and 0.1 for electrons, against a measured 1.2 and 2.8 (Supardan and colleagues, 2019)."], "against_photoemission": "This very pair wasn't compared. In the check's SiO₂ on 4H-SiC, the insulator's conduction edge over the channel's valence edge is 0.13 eV above one group's measured value, and the barrier for holes is 0.88 eV above one group's measured value. This design may miss by another amount.", "quench_ps": 13.8, "partly_crystallised": false, "strongest_bragg_peak_of_the_cations": 0.179, "barriers_ev": {"electrons": 1.043, "holes": 3.117}, "r2scan_gap_at_one_k_point_ev": 2.011, "largest_force_left_ev_angstrom": 0.054, "structure_from_learned_potential": {"lattice_angstrom": [[9.228, 5.328, 0.0], [-9.228, 5.328, 0.0], [0.0, 0.0, 45.099]], "sites_fractional": [["Si", 0.0043, 0.5043, 0.6069], ["Si", 0.1717, 0.832, 0.608], ["Si", 0.003, 0.9976, 0.6102], ["Si", 0.1633, 0.3288, 0.6079], ["Si", 0.3405, 0.6667, 0.6095], ["Si", 0.3316, 0.161, 0.6087], ["Si", 0.5006, 0.497, 0.6066], ["Si", 0.6689, 0.8323, 0.6093], ["Si", 0.5048, 0.0025, 0.6092], ["Si", 0.6747, 0.3396, 0.6068], ["Si", 0.8344, 0.6694, 0.6079], ["Si", 0.8294, 0.1684, 0.6072], ["C", 0.1737, 0.6668, 0.5939], ["C", 0.3378, 0.9999, 0.5942], ["C", 0.167, 0.1642, 0.5946], ["C", 0.3325, 0.4972, 0.5943], ["C", 0.5032, 0.8352, 0.5951], ["C", 0.5006, 0.3299, 0.5943], ["C", 0.6664, 0.6662, 0.5935], ["C", 0.836, 0.0013, 0.5956], ["C", 0.6661, 0.1682, 0.5933], ["C", 0.8381, 0.5046, 0.5929], ["C", 0.0034, 0.8342, 0.5943], ["C", 0.9987, 0.3329, 0.5939], ["Si", 0.1683, 0.6669, 0.5521], ["Si", 0.3344, 0.0001, 0.5522], ["Si", 0.1665, 0.1659, 0.5523], ["Si", 0.3329, 0.4997, 0.5521], ["Si", 0.5001, 0.8336, 0.5526], ["Si", 0.4997, 0.3323, 0.552], ["Si", 0.6666, 0.6668, 0.5519], ["Si", 0.834, 1.0, 0.5526], ["Si", 0.6661, 0.1666, 0.5516], ["Si", 0.8343, 0.5011, 0.5516], ["Si", 0.0005, 0.8338, 0.5523], ["Si", 0.9996, 0.3331, 0.5518], ["C", 0.1667, 0.5, 0.538], ["C", 0.3333, 0.8333, 0.538], ["C", 0.1667, 1.0, 0.538], ["C", 0.3333, 0.3333, 0.538], ["C", 0.5, 0.6667, 0.538], ["C", 0.5, 0.1667, 0.538], ["C", 0.6667, 0.5, 0.538], ["C", 0.8333, 0.8333, 0.538], ["C", 0.6667, 1.0, 0.538], ["C", 0.8333, 0.3333, 0.538], ["C", 0.0, 0.6667, 0.538], ["C", 0.0, 0.1667, 0.538], ["Si", 0.1667, 0.5, 0.496], ["Si", 0.3333, 0.8333, 0.496], ["Si", 0.1667, 1.0, 0.496], ["Si", 0.3333, 0.3333, 0.496], ["Si", 0.5, 0.6667, 0.496], ["Si", 0.5, 0.1667, 0.496], ["Si", 0.6667, 0.5, 0.496], ["Si", 0.8333, 0.8333, 0.496], ["Si", 0.6667, 1.0, 0.496], ["Si", 0.8333, 0.3333, 0.496], ["Si", 0.0, 0.6667, 0.496], ["Si", 0.0, 0.1667, 0.496], ["C", 0.1667, 0.6667, 0.482], ["C", 0.3333, 0.0, 0.482], ["C", 0.1667, 0.1667, 0.482], ["C", 0.3333, 0.5, 0.482], ["C", 0.5, 0.8333, 0.482], ["C", 0.5, 0.3333, 0.482], ["C", 0.6667, 0.6667, 0.482], ["C", 0.8333, 0.0, 0.482], ["C", 0.6667, 0.1667, 0.482], ["C", 0.8333, 0.5, 0.482], ["C", 0.0, 0.8333, 0.482], ["C", 0.0, 0.3333, 0.482], ["Si", 0.1667, 0.6667, 0.4401], ["Si", 0.3333, 0.0, 0.4401], ["Si", 0.1667, 0.1667, 0.4401], ["Si", 0.3333, 0.5, 0.4401], ["Si", 0.5, 0.8333, 0.4401], ["Si", 0.5, 0.3333, 0.4401], ["Si", 0.6667, 0.6667, 0.4401], ["Si", 0.8333, 0.0, 0.4401], ["Si", 0.6667, 0.1667, 0.4401], ["Si", 0.8333, 0.5, 0.4401], ["Si", 0.0, 0.8333, 0.4401], ["Si", 0.0, 0.3333, 0.4401], ["C", 1.0, 0.5, 0.4263], ["C", 0.1667, 0.8333, 0.4263], ["C", 0.0, 0.0, 0.4263], ["C", 0.1667, 0.3333, 0.4263], ["C", 0.3333, 0.6667, 0.4263], ["C", 0.3333, 0.1667, 0.4263], ["C", 0.5, 0.5, 0.4263], ["C", 0.6667, 0.8333, 0.4263], ["C", 0.5, 1.0, 0.4263], ["C", 0.6667, 0.3333, 0.4263], ["C", 0.8333, 0.6667, 0.4263], ["C", 0.8333, 0.1667, 0.4263], ["Si", 1.0, 0.5, 0.3843], ["Si", 0.1667, 0.8333, 0.3843], ["Si", 0.0, 0.0, 0.3843], ["Si", 0.1667, 0.3333, 0.3843], ["Si", 0.3333, 0.6667, 0.3843], ["Si", 0.3333, 0.1667, 0.3843], ["Si", 0.5, 0.5, 0.3843], ["Si", 0.6667, 0.8333, 0.3843], ["Si", 0.5, 1.0, 0.3843], ["Si", 0.6667, 0.3333, 0.3843], ["Si", 0.8333, 0.6667, 0.3843], ["Si", 0.8333, 0.1667, 0.3843], ["C", 0.1667, 0.6667, 0.3703], ["C", 0.3333, 0.0, 0.3703], ["C", 0.1667, 0.1667, 0.3703], ["C", 0.3333, 0.5, 0.3703], ["C", 0.5, 0.8333, 0.3703], ["C", 0.5, 0.3333, 0.3703], ["C", 0.6667, 0.6667, 0.3703], ["C", 0.8333, 0.0, 0.3703], ["C", 0.6667, 0.1667, 0.3703], ["C", 0.8333, 0.5, 0.3703], ["C", 0.0, 0.8333, 0.3703], ["C", 0.0, 0.3333, 0.3703], ["H", 0.1667, 0.6667, 0.3466], ["H", 0.3333, 0.0, 0.3466], ["H", 0.1667, 0.1667, 0.3466], ["H", 0.3333, 0.5, 0.3466], ["H", 0.5, 0.8333, 0.3466], ["H", 0.5, 0.3333, 0.3466], ["H", 0.6667, 0.6667, 0.3466], ["H", 0.8333, 0.0, 0.3466], ["H", 0.6667, 0.1667, 0.3466], ["H", 0.8333, 0.5, 0.3466], ["H", 0.0, 0.8333, 0.3466], ["H", 0.0, 0.3333, 0.3466], ["Si", 0.9944, 0.4992, 0.9989], ["Si", 0.1588, 0.8312, 0.0026], ["Si", 0.9972, 0.0024, 0.0016], ["Si", 0.1652, 0.3385, 0.9992], ["Si", 0.3269, 0.6696, 0.0015], ["Si", 0.3293, 0.1664, 0.0005], ["Si", 0.4978, 0.5056, 0.9998], ["Si", 0.6574, 0.8324, 0.0003], ["Si", 0.4933, 0.0028, 1.0], ["Si", 0.6665, 0.3372, 0.9999], ["Si", 0.8291, 0.669, 0.0027], ["Si", 0.8284, 0.168, 0.998], ["C", 0.159, 0.6652, 0.0148], ["C", 0.3276, 0.9999, 0.0146], ["C", 0.1643, 0.1699, 0.0134], ["C", 0.3311, 0.5026, 0.014], ["C", 0.4954, 0.8374, 0.0142], ["C", 0.4963, 0.3358, 0.0128], ["C", 0.6625, 0.6688, 0.0147], ["C", 0.8283, 0.0002, 0.0126], ["C", 0.6624, 0.1672, 0.0136], ["C", 0.832, 0.5031, 0.0144], ["C", 0.9958, 0.8364, 0.016], ["C", 0.9965, 0.3338, 0.0131], ["Si", 0.1648, 0.6657, 0.0562], ["Si", 0.3328, 0.0001, 0.0563], ["Si", 0.1664, 0.1675, 0.0558], ["Si", 0.3329, 0.5001, 0.0558], ["Si", 0.4995, 0.8345, 0.056], ["Si", 0.4994, 0.3339, 0.0554], ["Si", 0.6657, 0.6669, 0.0563], ["Si", 0.8323, 0.0002, 0.0554], ["Si", 0.6662, 0.1666, 0.0554], ["Si", 0.8336, 0.5002, 0.056], ["Si", 0.9994, 0.8339, 0.057], ["Si", 0.9993, 0.3336, 0.0552], ["C", 0.1667, 0.5, 0.0697], ["C", 0.3333, 0.8333, 0.0697], ["C", 0.1667, 1.0, 0.0697], ["C", 0.3333, 0.3333, 0.0697], ["C", 0.5, 0.6667, 0.0697], ["C", 0.5, 0.1667, 0.0697], ["C", 0.6667, 0.5, 0.0697], ["C", 0.8333, 0.8333, 0.0697], ["C", 0.6667, 1.0, 0.0697], ["C", 0.8333, 0.3333, 0.0697], ["C", 0.0, 0.6667, 0.0697], ["C", 0.0, 0.1667, 0.0697], ["Si", 0.1667, 0.5, 0.1117], ["Si", 0.3333, 0.8333, 0.1117], ["Si", 0.1667, 1.0, 0.1117], ["Si", 0.3333, 0.3333, 0.1117], ["Si", 0.5, 0.6667, 0.1117], ["Si", 0.5, 0.1667, 0.1117], ["Si", 0.6667, 0.5, 0.1117], ["Si", 0.8333, 0.8333, 0.1117], ["Si", 0.6667, 1.0, 0.1117], ["Si", 0.8333, 0.3333, 0.1117], ["Si", 0.0, 0.6667, 0.1117], ["Si", 0.0, 0.1667, 0.1117], ["C", 0.1667, 0.6667, 0.1256], ["C", 0.3333, 0.0, 0.1256], ["C", 0.1667, 0.1667, 0.1256], ["C", 0.3333, 0.5, 0.1256], ["C", 0.5, 0.8333, 0.1256], ["C", 0.5, 0.3333, 0.1256], ["C", 0.6667, 0.6667, 0.1256], ["C", 0.8333, 0.0, 0.1256], ["C", 0.6667, 0.1667, 0.1256], ["C", 0.8333, 0.5, 0.1256], ["C", 0.0, 0.8333, 0.1256], ["C", 0.0, 0.3333, 0.1256], ["Si", 0.1667, 0.6667, 0.1675], ["Si", 0.3333, 0.0, 0.1675], ["Si", 0.1667, 0.1667, 0.1675], ["Si", 0.3333, 0.5, 0.1675], ["Si", 0.5, 0.8333, 0.1675], ["Si", 0.5, 0.3333, 0.1675], ["Si", 0.6667, 0.6667, 0.1675], ["Si", 0.8333, 0.0, 0.1675], ["Si", 0.6667, 0.1667, 0.1675], ["Si", 0.8333, 0.5, 0.1675], ["Si", 0.0, 0.8333, 0.1675], ["Si", 0.0, 0.3333, 0.1675], ["C", 1.0, 0.5, 0.1813], ["C", 0.1667, 0.8333, 0.1813], ["C", 0.0, 0.0, 0.1813], ["C", 0.1667, 0.3333, 0.1813], ["C", 0.3333, 0.6667, 0.1813], ["C", 0.3333, 0.1667, 0.1813], ["C", 0.5, 0.5, 0.1813], ["C", 0.6667, 0.8333, 0.1813], ["C", 0.5, 1.0, 0.1813], ["C", 0.6667, 0.3333, 0.1813], ["C", 0.8333, 0.6667, 0.1813], ["C", 0.8333, 0.1667, 0.1813], ["Si", 1.0, 0.5, 0.2233], ["Si", 0.1667, 0.8333, 0.2233], ["Si", 0.0, 0.0, 0.2233], ["Si", 0.1667, 0.3333, 0.2233], ["Si", 0.3333, 0.6667, 0.2233], ["Si", 0.3333, 0.1667, 0.2233], ["Si", 0.5, 0.5, 0.2233], ["Si", 0.6667, 0.8333, 0.2233], ["Si", 0.5, 1.0, 0.2233], ["Si", 0.6667, 0.3333, 0.2233], ["Si", 0.8333, 0.6667, 0.2233], ["Si", 0.8333, 0.1667, 0.2233], ["C", 0.1667, 0.6667, 0.2373], ["C", 0.3333, 0.0, 0.2373], ["C", 0.1667, 0.1667, 0.2373], ["C", 0.3333, 0.5, 0.2373], ["C", 0.5, 0.8333, 0.2373], ["C", 0.5, 0.3333, 0.2373], ["C", 0.6667, 0.6667, 0.2373], ["C", 0.8333, 0.0, 0.2373], ["C", 0.6667, 0.1667, 0.2373], ["C", 0.8333, 0.5, 0.2373], ["C", 0.0, 0.8333, 0.2373], ["C", 0.0, 0.3333, 0.2373], ["H", 0.1667, 0.6667, 0.261], ["H", 0.3333, 0.0, 0.261], ["H", 0.1667, 0.1667, 0.261], ["H", 0.3333, 0.5, 0.261], ["H", 0.5, 0.8333, 0.261], ["H", 0.5, 0.3333, 0.261], ["H", 0.6667, 0.6667, 0.261], ["H", 0.8333, 0.0, 0.261], ["H", 0.6667, 0.1667, 0.261], ["H", 0.8333, 0.5, 0.261], ["H", 0.0, 0.8333, 0.261], ["H", 0.0, 0.3333, 0.261], ["O", 0.4292, 0.7881, 0.8761], ["O", 0.0883, 0.1793, 0.8764], ["O", 0.5142, 0.5851, 0.8709], ["Si", 0.0297, 0.4318, 0.8156], ["Tm", 0.548, 0.6506, 0.6727], ["Tm", 0.5093, 0.3125, 0.6682], ["O", 0.1286, 0.1755, 0.7038], ["O", 0.5939, 0.9345, 0.7931], ["Si", 0.659, 0.6174, 0.8892], ["Si", 0.0868, 0.3322, 0.8759], ["Tm", 0.1288, 0.7386, 0.7355], ["O", 0.7942, 0.9995, 0.8414], ["O", 0.991, 0.4919, 0.962], ["O", 0.1179, 0.8851, 0.867], ["O", 0.4989, 0.4852, 0.6431], ["O", 0.9453, 0.9883, 0.7953], ["O", 0.4106, 0.6229, 0.9204], ["O", 0.3556, 0.6554, 0.6462], ["O", 0.5271, 0.2001, 0.9214], ["Tm", 0.9575, 0.1381, 0.6742], ["Si", 0.3238, 0.9902, 0.8003], ["O", 0.4278, 0.1414, 0.784], ["O", 0.619, 0.1986, 0.6921], ["Si", 0.7619, 0.6121, 0.8297], ["Si", 0.4295, 0.7949, 0.7878], ["Si", 0.6661, 0.1033, 0.669], ["O", 0.8073, 0.1705, 0.6441], ["O", 0.3162, 0.6734, 0.9664], ["O", 0.1594, 0.9612, 0.8053], ["O", 0.8245, 0.168, 0.9623], ["O", 0.6299, 0.8144, 0.9641], ["O", 0.1552, 0.4203, 0.796], ["Tm", 0.5038, 0.5441, 0.7702], ["Tm", 0.1436, 0.1977, 0.9285], ["Si", 0.9891, 0.8302, 0.9535], ["O", 0.1406, 0.318, 0.6443], ["O", 0.653, 0.5162, 0.6936], ["O", 0.9741, 0.3407, 0.6909], ["Tm", 0.8643, 0.3179, 0.7294], ["O", 0.1725, 0.3417, 0.963], ["Si", 0.1366, 0.8497, 0.9005], ["O", 0.007, 0.9891, 0.9639], ["O", 0.039, 0.336, 0.9108], ["O", 0.1858, 0.8354, 0.6433], ["O", 0.8805, 0.3378, 0.7972], ["O", 0.6808, 0.7227, 0.9169], ["O", 0.6352, 0.4714, 0.905], ["Tm", 0.4733, 0.1311, 0.7332], ["O", 0.8428, 0.5098, 0.7273], ["O", 0.9066, 0.7514, 0.816], ["O", 0.7725, 0.3109, 0.8862], ["Tm", 0.8191, 0.0997, 0.7895], ["O", 0.0128, 0.515, 0.6432], ["O", 0.2712, 0.3703, 0.7491], ["O", 0.006, 0.3372, 0.8464], ["O", 0.3268, 0.15, 0.6455], ["O", 0.0699, 0.5914, 0.8242], ["Tm", 0.6583, 0.3037, 0.7913], ["O", 0.4214, 0.6825, 0.7641], ["Si", 0.3986, 0.0789, 0.942], ["O", 0.6659, 0.8238, 0.6452], ["O", 0.8431, 0.695, 0.9664], ["O", 0.1035, 0.5086, 0.7435], ["Tm", 0.7999, 0.3095, 0.9334], ["Tm", 0.5744, 0.9461, 0.8414], ["Si", 0.4956, 0.3078, 0.8999], ["O", 0.527, 0.0182, 0.6464], ["O", 0.3367, 0.4692, 0.6959], ["O", 0.6221, 0.5645, 0.8096], ["Tm", 0.8738, 0.5523, 0.6724], ["Tm", 0.2265, 0.751, 0.85], ["O", 0.3228, 0.1501, 0.9635], ["O", 0.2357, 0.502, 0.8763], ["O", 0.0027, 0.8007, 0.7592], ["O", 0.3974, 0.263, 0.7117], ["Si", 0.4013, 0.6293, 0.8835], ["O", 0.5197, 0.2729, 0.8661], ["O", 0.7349, 0.0391, 0.6924], ["O", 0.3175, 0.8585, 0.7785], ["O", 0.5106, 0.5327, 0.9634], ["O", 0.8297, 0.6723, 0.6436], ["O", 0.7563, 0.456, 0.8361], ["O", 0.6551, 0.1813, 0.8327], ["O", 0.6803, 0.1774, 0.7577], ["Si", 0.9985, 0.8718, 0.7891], ["O", 0.1301, 0.8242, 0.9663], ["O", 0.0404, 0.7327, 0.6947], ["O", 0.3911, 0.7332, 0.8214], ["O", 0.9947, 0.8351, 0.9181], ["Si", 0.698, 0.5252, 0.729], ["O", 0.2891, 0.9479, 0.7176], ["Tm", 0.1641, 0.9504, 0.6766], ["Si", 0.2777, 0.3147, 0.7136], ["Si", 0.5546, 0.6738, 0.9425], ["O", 0.9812, 0.2335, 0.7554], ["O", 0.3459, 0.2942, 0.9094], ["Si", 0.6841, 0.3038, 0.8573], ["O", 0.4699, 0.0086, 0.9634], ["O", 0.5937, 0.3957, 0.7535], ["O", 0.7814, 0.6861, 0.8635], ["O", 0.274, 0.9805, 0.9183], ["O", 0.6818, 0.3482, 0.965], ["O", 0.1504, 0.705, 0.9014], ["O", 0.0115, 0.0003, 0.6469], ["Si", 0.1305, 0.3887, 0.7602], ["Tm", 0.1689, 0.492, 0.6702], ["O", 0.6921, 0.3548, 0.6429], ["Tm", 0.976, 0.9801, 0.846], ["Tm", 0.1736, 0.5593, 0.9328], ["O", 0.3729, 0.9659, 0.8326], ["O", 0.6757, 0.655, 0.7413]]}, "structure_after_r2scan": {"lattice_angstrom": [[9.228, 5.328, 0.0], [-9.228, 5.328, 0.0], [0.0, 0.0, 45.099]], "sites_fractional": [["Si", 0.0051, 0.5028, 0.6067], ["Si", 0.1723, 0.8317, 0.6074], ["Si", 0.0045, 0.9961, 0.6094], ["Si", 0.1631, 0.3267, 0.6075], ["Si", 0.3407, 0.6653, 0.6093], ["Si", 0.3331, 0.1608, 0.6082], ["Si", 0.502, 0.4963, 0.6062], ["Si", 0.6695, 0.8312, 0.6084], ["Si", 0.5051, 0.0015, 0.6086], ["Si", 0.6756, 0.3383, 0.6065], ["Si", 0.8355, 0.6684, 0.6074], ["Si", 0.8301, 0.167, 0.6066], ["C", 0.174, 0.666, 0.5939], ["C", 0.3384, 0.9993, 0.5939], ["C", 0.1682, 0.1636, 0.5942], ["C", 0.3331, 0.4958, 0.5943], ["C", 0.5033, 0.834, 0.5949], ["C", 0.5019, 0.3295, 0.594], ["C", 0.6675, 0.6654, 0.5932], ["C", 0.8371, 0.0005, 0.5953], ["C", 0.6669, 0.1672, 0.593], ["C", 0.8391, 0.5035, 0.5929], ["C", 0.0038, 0.8328, 0.5938], ["C", 0.9991, 0.3319, 0.5936], ["Si", 0.1684, 0.6667, 0.5521], ["Si", 0.3346, 0.0, 0.5521], ["Si", 0.1668, 0.1658, 0.5522], ["Si", 0.3328, 0.4993, 0.5522], ["Si", 0.4999, 0.8333, 0.5525], ["Si", 0.5, 0.3321, 0.5519], ["Si", 0.6668, 0.6666, 0.5518], ["Si", 0.8343, 0.9999, 0.5525], ["Si", 0.6662, 0.1665, 0.5516], ["Si", 0.8345, 0.501, 0.5516], ["Si", 0.0006, 0.8335, 0.5522], ["Si", 0.9995, 0.333, 0.5518], ["C", 0.1667, 0.5, 0.538], ["C", 0.3333, 0.8333, 0.538], ["C", 0.1667, 1.0, 0.538], ["C", 0.3333, 0.3333, 0.538], ["C", 0.5, 0.6667, 0.538], ["C", 0.5, 0.1667, 0.538], ["C", 0.6667, 0.5, 0.538], ["C", 0.8333, 0.8333, 0.538], ["C", 0.6667, 1.0, 0.538], ["C", 0.8333, 0.3333, 0.538], ["C", 0.0, 0.6667, 0.538], ["C", 0.0, 0.1667, 0.538], ["Si", 0.1667, 0.5, 0.496], ["Si", 0.3333, 0.8333, 0.496], ["Si", 0.1667, 1.0, 0.496], ["Si", 0.3333, 0.3333, 0.496], ["Si", 0.5, 0.6667, 0.496], ["Si", 0.5, 0.1667, 0.496], ["Si", 0.6667, 0.5, 0.496], ["Si", 0.8333, 0.8333, 0.496], ["Si", 0.6667, 1.0, 0.496], ["Si", 0.8333, 0.3333, 0.496], ["Si", 0.0, 0.6667, 0.496], ["Si", 0.0, 0.1667, 0.496], ["C", 0.1667, 0.6667, 0.482], ["C", 0.3333, 0.0, 0.482], ["C", 0.1667, 0.1667, 0.482], ["C", 0.3333, 0.5, 0.482], ["C", 0.5, 0.8333, 0.482], ["C", 0.5, 0.3333, 0.482], ["C", 0.6667, 0.6667, 0.482], ["C", 0.8333, 0.0, 0.482], ["C", 0.6667, 0.1667, 0.482], ["C", 0.8333, 0.5, 0.482], ["C", 0.0, 0.8333, 0.482], ["C", 0.0, 0.3333, 0.482], ["Si", 0.1667, 0.6667, 0.4401], ["Si", 0.3333, 0.0, 0.4401], ["Si", 0.1667, 0.1667, 0.4401], ["Si", 0.3333, 0.5, 0.4401], ["Si", 0.5, 0.8333, 0.4401], ["Si", 0.5, 0.3333, 0.4401], ["Si", 0.6667, 0.6667, 0.4401], ["Si", 0.8333, 0.0, 0.4401], ["Si", 0.6667, 0.1667, 0.4401], ["Si", 0.8333, 0.5, 0.4401], ["Si", 0.0, 0.8333, 0.4401], ["Si", 0.0, 0.3333, 0.4401], ["C", 1.0, 0.5, 0.4263], ["C", 0.1667, 0.8333, 0.4263], ["C", 0.0, 0.0, 0.4263], ["C", 0.1667, 0.3333, 0.4263], ["C", 0.3333, 0.6667, 0.4263], ["C", 0.3333, 0.1667, 0.4263], ["C", 0.5, 0.5, 0.4263], ["C", 0.6667, 0.8333, 0.4263], ["C", 0.5, 1.0, 0.4263], ["C", 0.6667, 0.3333, 0.4263], ["C", 0.8333, 0.6667, 0.4263], ["C", 0.8333, 0.1667, 0.4263], ["Si", 1.0, 0.5, 0.3843], ["Si", 0.1667, 0.8333, 0.3843], ["Si", 0.0, 0.0, 0.3843], ["Si", 0.1667, 0.3333, 0.3843], ["Si", 0.3333, 0.6667, 0.3843], ["Si", 0.3333, 0.1667, 0.3843], ["Si", 0.5, 0.5, 0.3843], ["Si", 0.6667, 0.8333, 0.3843], ["Si", 0.5, 1.0, 0.3843], ["Si", 0.6667, 0.3333, 0.3843], ["Si", 0.8333, 0.6667, 0.3843], ["Si", 0.8333, 0.1667, 0.3843], ["C", 0.1667, 0.6667, 0.3703], ["C", 0.3333, 0.0, 0.3703], ["C", 0.1667, 0.1667, 0.3703], ["C", 0.3333, 0.5, 0.3703], ["C", 0.5, 0.8333, 0.3703], ["C", 0.5, 0.3333, 0.3703], ["C", 0.6667, 0.6667, 0.3703], ["C", 0.8333, 0.0, 0.3703], ["C", 0.6667, 0.1667, 0.3703], ["C", 0.8333, 0.5, 0.3703], ["C", 0.0, 0.8333, 0.3703], ["C", 0.0, 0.3333, 0.3703], ["H", 0.1667, 0.6667, 0.3466], ["H", 0.3333, 0.0, 0.3466], ["H", 0.1667, 0.1667, 0.3466], ["H", 0.3333, 0.5, 0.3466], ["H", 0.5, 0.8333, 0.3466], ["H", 0.5, 0.3333, 0.3466], ["H", 0.6667, 0.6667, 0.3466], ["H", 0.8333, 0.0, 0.3466], ["H", 0.6667, 0.1667, 0.3466], ["H", 0.8333, 0.5, 0.3466], ["H", 0.0, 0.8333, 0.3466], ["H", 0.0, 0.3333, 0.3466], ["Si", 0.9955, 0.4975, 0.9986], ["Si", 0.1608, 0.8299, 0.0024], ["Si", 0.9983, 0.0007, 0.001], ["Si", 0.1673, 0.3374, 0.9987], ["Si", 0.3298, 0.6685, 0.001], ["Si", 0.3314, 0.1651, 0.0001], ["Si", 0.4996, 0.5032, 0.9999], ["Si", 0.6588, 0.8303, 0.9998], ["Si", 0.4951, 0.0009, 0.0001], ["Si", 0.6665, 0.3353, 0.9998], ["Si", 0.8303, 0.6674, 0.0022], ["Si", 0.8295, 0.1659, 0.998], ["C", 0.1611, 0.6641, 0.0143], ["C", 0.3289, 0.9988, 0.0143], ["C", 0.1656, 0.1683, 0.0127], ["C", 0.3328, 0.5013, 0.0138], ["C", 0.4975, 0.8361, 0.014], ["C", 0.497, 0.3338, 0.0128], ["C", 0.6642, 0.6674, 0.0145], ["C", 0.8295, 0.9983, 0.0122], ["C", 0.6637, 0.166, 0.0135], ["C", 0.8327, 0.5016, 0.014], ["C", 0.9972, 0.8351, 0.0156], ["C", 0.998, 0.3324, 0.0128], ["Si", 0.1651, 0.6654, 0.056], ["Si", 0.3328, 0.9999, 0.0561], ["Si", 0.1666, 0.1672, 0.0555], ["Si", 0.3331, 0.4999, 0.0556], ["Si", 0.4999, 0.8343, 0.0558], ["Si", 0.4993, 0.3334, 0.0554], ["Si", 0.6659, 0.6667, 0.0561], ["Si", 0.8323, 0.9996, 0.0553], ["Si", 0.6664, 0.1663, 0.0554], ["Si", 0.8337, 0.5001, 0.0558], ["Si", 0.9994, 0.8337, 0.0568], ["Si", 0.9996, 0.3334, 0.0551], ["C", 0.1667, 0.5, 0.0697], ["C", 0.3333, 0.8333, 0.0697], ["C", 0.1667, 1.0, 0.0697], ["C", 0.3333, 0.3333, 0.0697], ["C", 0.5, 0.6667, 0.0697], ["C", 0.5, 0.1667, 0.0697], ["C", 0.6667, 0.5, 0.0697], ["C", 0.8333, 0.8333, 0.0697], ["C", 0.6667, 1.0, 0.0697], ["C", 0.8333, 0.3333, 0.0697], ["C", 0.0, 0.6667, 0.0697], ["C", 0.0, 0.1667, 0.0697], ["Si", 0.1667, 0.5, 0.1117], ["Si", 0.3333, 0.8333, 0.1117], ["Si", 0.1667, 1.0, 0.1117], ["Si", 0.3333, 0.3333, 0.1117], ["Si", 0.5, 0.6667, 0.1117], ["Si", 0.5, 0.1667, 0.1117], ["Si", 0.6667, 0.5, 0.1117], ["Si", 0.8333, 0.8333, 0.1117], ["Si", 0.6667, 1.0, 0.1117], ["Si", 0.8333, 0.3333, 0.1117], ["Si", 0.0, 0.6667, 0.1117], ["Si", 0.0, 0.1667, 0.1117], ["C", 0.1667, 0.6667, 0.1256], ["C", 0.3333, 0.0, 0.1256], ["C", 0.1667, 0.1667, 0.1256], ["C", 0.3333, 0.5, 0.1256], ["C", 0.5, 0.8333, 0.1256], ["C", 0.5, 0.3333, 0.1256], ["C", 0.6667, 0.6667, 0.1256], ["C", 0.8333, 0.0, 0.1256], ["C", 0.6667, 0.1667, 0.1256], ["C", 0.8333, 0.5, 0.1256], ["C", 0.0, 0.8333, 0.1256], ["C", 0.0, 0.3333, 0.1256], ["Si", 0.1667, 0.6667, 0.1675], ["Si", 0.3333, 0.0, 0.1675], ["Si", 0.1667, 0.1667, 0.1675], ["Si", 0.3333, 0.5, 0.1675], ["Si", 0.5, 0.8333, 0.1675], ["Si", 0.5, 0.3333, 0.1675], ["Si", 0.6667, 0.6667, 0.1675], ["Si", 0.8333, 0.0, 0.1675], ["Si", 0.6667, 0.1667, 0.1675], ["Si", 0.8333, 0.5, 0.1675], ["Si", 0.0, 0.8333, 0.1675], ["Si", 0.0, 0.3333, 0.1675], ["C", 1.0, 0.5, 0.1813], ["C", 0.1667, 0.8333, 0.1813], ["C", 0.0, 0.0, 0.1813], ["C", 0.1667, 0.3333, 0.1813], ["C", 0.3333, 0.6667, 0.1813], ["C", 0.3333, 0.1667, 0.1813], ["C", 0.5, 0.5, 0.1813], ["C", 0.6667, 0.8333, 0.1813], ["C", 0.5, 1.0, 0.1813], ["C", 0.6667, 0.3333, 0.1813], ["C", 0.8333, 0.6667, 0.1813], ["C", 0.8333, 0.1667, 0.1813], ["Si", 1.0, 0.5, 0.2233], ["Si", 0.1667, 0.8333, 0.2233], ["Si", 0.0, 0.0, 0.2233], ["Si", 0.1667, 0.3333, 0.2233], ["Si", 0.3333, 0.6667, 0.2233], ["Si", 0.3333, 0.1667, 0.2233], ["Si", 0.5, 0.5, 0.2233], ["Si", 0.6667, 0.8333, 0.2233], ["Si", 0.5, 1.0, 0.2233], ["Si", 0.6667, 0.3333, 0.2233], ["Si", 0.8333, 0.6667, 0.2233], ["Si", 0.8333, 0.1667, 0.2233], ["C", 0.1667, 0.6667, 0.2373], ["C", 0.3333, 0.0, 0.2373], ["C", 0.1667, 0.1667, 0.2373], ["C", 0.3333, 0.5, 0.2373], ["C", 0.5, 0.8333, 0.2373], ["C", 0.5, 0.3333, 0.2373], ["C", 0.6667, 0.6667, 0.2373], ["C", 0.8333, 0.0, 0.2373], ["C", 0.6667, 0.1667, 0.2373], ["C", 0.8333, 0.5, 0.2373], ["C", 0.0, 0.8333, 0.2373], ["C", 0.0, 0.3333, 0.2373], ["H", 0.1667, 0.6667, 0.261], ["H", 0.3333, 0.0, 0.261], ["H", 0.1667, 0.1667, 0.261], ["H", 0.3333, 0.5, 0.261], ["H", 0.5, 0.8333, 0.261], ["H", 0.5, 0.3333, 0.261], ["H", 0.6667, 0.6667, 0.261], ["H", 0.8333, 0.0, 0.261], ["H", 0.6667, 0.1667, 0.261], ["H", 0.8333, 0.5, 0.261], ["H", 0.0, 0.8333, 0.261], ["H", 0.0, 0.3333, 0.261], ["O", 0.4418, 0.7766, 0.8759], ["O", 0.1009, 0.1708, 0.8753], ["O", 0.5242, 0.5725, 0.8706], ["Si", 0.0425, 0.4262, 0.8149], ["Tm", 0.547, 0.6509, 0.6719], ["Tm", 0.5125, 0.3137, 0.6681], ["O", 0.1304, 0.1598, 0.7023], ["O", 0.6077, 0.9243, 0.793], ["Si", 0.6694, 0.608, 0.8892], ["Si", 0.0992, 0.3237, 0.8748], ["Tm", 0.1384, 0.7329, 0.7348], ["O", 0.8076, 0.9909, 0.8406], ["O", 0.9923, 0.4888, 0.9616], ["O", 0.1286, 0.8736, 0.8669], ["O", 0.5047, 0.4866, 0.6427], ["O", 0.9615, 0.9839, 0.7959], ["O", 0.416, 0.6099, 0.9201], ["O", 0.3555, 0.6508, 0.646], ["O", 0.534, 0.1894, 0.9205], ["Tm", 0.9551, 0.1271, 0.6734], ["Si", 0.3373, 0.981, 0.8006], ["O", 0.4382, 0.134, 0.7845], ["O", 0.6264, 0.1978, 0.6919], ["Si", 0.7785, 0.599, 0.8302], ["Si", 0.4435, 0.7859, 0.7873], ["Si", 0.6671, 0.0999, 0.6685], ["O", 0.8081, 0.1669, 0.6437], ["O", 0.3238, 0.6714, 0.9657], ["O", 0.1719, 0.9487, 0.8052], ["O", 0.8258, 0.1645, 0.9622], ["O", 0.6336, 0.8094, 0.9634], ["O", 0.1666, 0.4118, 0.7951], ["Tm", 0.5077, 0.5263, 0.7715], ["Tm", 0.1589, 0.1958, 0.9285], ["Si", 0.9924, 0.8278, 0.9531], ["O", 0.1373, 0.3127, 0.6437], ["O", 0.658, 0.5153, 0.6945], ["O", 0.9741, 0.3286, 0.6908], ["Tm", 0.8719, 0.3135, 0.73], ["O", 0.1777, 0.3423, 0.9623], ["Si", 0.1438, 0.8406, 0.9009], ["O", 0.0098, 0.9869, 0.9629], ["O", 0.0556, 0.3292, 0.9097], ["O", 0.186, 0.8361, 0.6427], ["O", 0.8944, 0.3383, 0.7958], ["O", 0.6859, 0.7125, 0.9167], ["O", 0.6509, 0.4623, 0.9042], ["Tm", 0.4839, 0.1237, 0.7334], ["O", 0.8516, 0.5072, 0.7269], ["O", 0.9161, 0.74, 0.8152], ["O", 0.7857, 0.2949, 0.8866], ["Tm", 0.8305, 0.0956, 0.7905], ["O", 0.0146, 0.5112, 0.6431], ["O", 0.2765, 0.3568, 0.7482], ["O", 0.0175, 0.3276, 0.8451], ["O", 0.3312, 0.151, 0.6449], ["O", 0.0875, 0.5876, 0.8229], ["Tm", 0.6673, 0.3003, 0.7919], ["O", 0.4351, 0.6736, 0.7633], ["Si", 0.4036, 0.0745, 0.942], ["O", 0.6661, 0.8211, 0.6443], ["O", 0.8454, 0.6929, 0.9656], ["O", 0.1143, 0.4986, 0.742], ["Tm", 0.8012, 0.3072, 0.9344], ["Tm", 0.5871, 0.9348, 0.8417], ["Si", 0.5084, 0.2998, 0.8988], ["O", 0.5278, 0.0179, 0.6458], ["O", 0.3366, 0.4507, 0.6944], ["O", 0.6391, 0.534, 0.8089], ["Tm", 0.8767, 0.5514, 0.672], ["Tm", 0.2392, 0.7407, 0.8507], ["O", 0.3274, 0.1489, 0.9625], ["O", 0.2474, 0.4939, 0.8738], ["O", 0.015, 0.8006, 0.7584], ["O", 0.3967, 0.2452, 0.711], ["Si", 0.4111, 0.6169, 0.8834], ["O", 0.537, 0.2653, 0.8652], ["O", 0.7308, 0.0275, 0.691], ["O", 0.3339, 0.8526, 0.778], ["O", 0.5151, 0.5255, 0.9633], ["O", 0.8316, 0.6699, 0.6432], ["O", 0.782, 0.4493, 0.8381], ["O", 0.6734, 0.1729, 0.8323], ["O", 0.6904, 0.1717, 0.7585], ["Si", 0.0109, 0.8652, 0.7891], ["O", 0.1334, 0.8228, 0.9659], ["O", 0.0499, 0.7306, 0.6941], ["O", 0.4039, 0.7228, 0.8208], ["O", 0.0004, 0.8281, 0.9176], ["Si", 0.7049, 0.5188, 0.7296], ["O", 0.3013, 0.939, 0.7169], ["Tm", 0.1734, 0.953, 0.6765], ["Si", 0.2788, 0.2989, 0.7129], ["Si", 0.5603, 0.6664, 0.9426], ["O", 0.9887, 0.2238, 0.755], ["O", 0.3593, 0.2899, 0.9074], ["Si", 0.702, 0.2931, 0.8576], ["O", 0.4729, 0.0037, 0.9634], ["O", 0.5976, 0.3813, 0.7521], ["O", 0.7911, 0.6778, 0.8632], ["O", 0.2801, 0.9756, 0.918], ["O", 0.6767, 0.3428, 0.9647], ["O", 0.1592, 0.6967, 0.9017], ["O", 0.0144, 0.9963, 0.646], ["Si", 0.1385, 0.3781, 0.7595], ["Tm", 0.1684, 0.4848, 0.6705], ["O", 0.6933, 0.3529, 0.6426], ["Tm", 0.9888, 0.9705, 0.8461], ["Tm", 0.1787, 0.5469, 0.9338], ["O", 0.3874, 0.9557, 0.8326], ["O", 0.685, 0.6456, 0.7443]]}, "definitions": "The barrier for holes is the channel's valence edge less the insulator's, and that for electrons is the insulator's conduction edge less the channel's. By our own rule, the glass's valence edge passes over one filled level for every 20 anions, which in oxides usually puts it 0.2 to 0.7 eV under the highest, and with nitrogen can put it further. Its conduction edge passes over up to as many empty levels that are spread over fewer than ten atoms.", "run_times": ["r²SCAN and HSE06 on the channel's crystal in our DFT code (8 atoms): 8 s on 16 vCPUs (Intel Xeon).", "melt, quench and vibrations of the glass with PET-MAD, 6 runs (110 atoms): 1,064 to 2,421 s each on 4 vCPUs (AMD EPYC, Intel Xeon).", "r²SCAN relaxation of the glass in our DFT code, 6 runs (110 atoms): 230 to 1,278 s each on 16 vCPUs (AMD EPYC, Intel Xeon).", "levels of the glass in our DFT code, once with HSE06 and twice with dielectric-dependent PBE0, 6 runs (110 atoms): 222 to 451 s each on 16 vCPUs (AMD EPYC, Intel Xeon).", "melt and quench of the insulator on the channel with PET-MAD, 10 runs (279 atoms): 735 to 2,079 s each on 16 vCPUs (AMD EPYC, Intel Xeon).", "r²SCAN relaxation of the stack in our DFT code, 10 runs (375 atoms): 223 to 399 s each on 16 vCPUs (AMD EPYC, Intel Xeon)."]}